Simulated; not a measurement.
{"formula": "Mg2HfAl5", "space_group": "I4/mmm", "property": "relaxed structure and formation energy", "method": {"name": "r²SCAN", "program": "dft", "known_error": "On alloys and other crystals with few anions or none in our tests, it missed measured formation enthalpies by 0.05 eV per atom and volumes by 1.5% on average. Its competing phases and elements may have used any of our builds. Put on one zero, their energies agreed within 0.13 meV per atom in nine of ten, but about one magnetic run in fifty ended in another state."}, "notes": ["A learned potential took the relaxation's first steps, and DFT finished it. No distortion of lower symmetry was looked for, except any that an order of spins or orbitals brings, so the crystal may be unstable against one.", "The values with spin–orbit coupling rest on a further run, with no atom moved. All the others leave it out.", "The hull is built from a list of measured and predicted phases of these elements, in the same method. Most of those were relaxed by a learned potential and then loosely by DFT, which in a few left the potential's cell as it was.", "In our tests the cohesive energies of 22 transition metals missed by 0.4 eV per atom on average, and a compound carries its elements' errors in proportion.", "The states at the Fermi level are averaged over about 0.1 eV.", "A label such as Al1 counts that element's sites, in the structure's order.", "The formation energy is relative to hcp Mg, hcp Hf and fcc Al.", "Our list of phases has no other structure of this formula, so none was compared."], "structure": {"cell": {"a": 4.017, "c": 17.539}, "sites": [["Mg", "4e", 0, 0, 0.2504], ["Hf", "2a", 0, 0, 0], ["Al", "2b", 0, 0, 0.5], ["Al", "8g", 0, 0.5, 0.1209]], "relaxed_in": "r²SCAN", "before_relaxation": {"source": "a calculated one from the Alexandria database", "space_group": "I4/mmm", "cell": {"a": 4.063, "c": 17.524}, "sites": [["Mg", "4e", 0, 0, 0.2506], ["Hf", "2a", 0, 0, 0], ["Al", "2b", 0, 0, 0.5], ["Al", "8g", 0, 0.5, 0.1212]]}}, "values": {"formation_energy_eV_per_atom": -0.181, "energy_above_hull_meV_per_atom": 46, "cohesive_energy_eV_per_atom": 3.65, "band_gap_eV": 0.0, "states_at_fermi_level_per_eV_per_atom": 0.34, "unenhanced_sommerfeld_coefficient_mJ_per_K2_per_mol_of_atoms": 0.8, "density_g_per_cm3": 4.25, "volume_Å3_per_atom": 17.69, "magnetic_order": "none", "formation_energy_with_spin_orbit_eV_per_atom": -0.181, "band_gap_with_spin_orbit_eV": 0.0, "states_at_fermi_level_with_spin_orbit_per_eV_per_atom": 0.34, "dimensions_of_bonding": 3, "is_polar": false, "nearest_neighbours_Å": {"Al–Al": 2.84, "Hf–Al": 2.84, "Mg–Mg": 2.84}, "neighbours": {"Mg": "4 Mg at 2.84 Å and 8 Al (4 at 3.02 and 4 at 3.03 Å) [cuboctahedron]", "Hf": "12 Al (4 at 2.84 and 8 at 2.92 Å) [cuboctahedron]", "Al1": "4 Hf at 2.84 Å and 8 Al at 2.92 Å [cuboctahedron]", "Al2": "6 Al (4 at 2.84 and 2 at 2.92 Å), 2 Hf at 2.92 Å and 4 Mg (2 at 3.02 and 2 at 3.03 Å) [cuboctahedron]"}, "lowest_mixture_of_other_formulas": [{"formula": "HfAl3", "space_group": "I4/mmm", "share_of_atoms": 0.5, "formation_energy_eV_per_atom": -0.439, "structure_is_from": "the Materials Project"}, {"formula": "Mg3Al2", "space_group": "P4_132", "share_of_atoms": 0.312, "formation_energy_eV_per_atom": -0.018, "structure_is_from": "OQMD"}, {"formula": "MgAl2", "space_group": "P6_3/mmc", "share_of_atoms": 0.188, "formation_energy_eV_per_atom": -0.012, "structure_is_from": "the Materials Project"}], "energy_above_that_mixture_meV_per_atom": 46}, "notes_on_the_results": {"notes": ["No lower state came from starting with parallel or opposed spins."]}, "run_times": {"relaxation_and_ground_state": ["The learned potential PET-MAD, first guess at the structure, which DFT may not use (8 atoms): 12 s on 4 vCPUs (AMD EPYC).", "r²SCAN single point, 8 runs: from 4 s (8 atoms, 243 k-points, light settings) to 17 s (16 atoms, 128 k-points, spin-polarised, light settings) on 4 vCPUs (AMD EPYC), summing to 70 s.", "r²SCAN single point, 2 runs (16 atoms, spin-polarised, light settings): 9 s (128 k-points) and 9 s (144 k-points) on 16 vCPUs (AMD EPYC).", "r²SCAN relaxation (8 atoms, 243 k-points, 5 steps): 12 s on 4 vCPUs (AMD EPYC).", "r²SCAN single point with band energies (8 atoms, 400 k-points, bands at 157 k-points): 13 s on 4 vCPUs (AMD EPYC).", "r²SCAN single point with density of states (8 atoms, 147 k-points, 1,176-point k-mesh for the density of states): 10 s on 4 vCPUs (AMD EPYC).", "r²SCAN+SOC single point with density of states (8 atoms, 147 k-points, 1,176-point k-mesh for the density of states): 11 s on 16 vCPUs (AMD EPYC).", "Together these used 16 vCPU-minutes."]}}